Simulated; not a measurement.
{"formula": "KMo6S8", "space_group": "R-3", "property": "electric field gradients and quadrupole couplings", "method": {"name": "r²SCAN", "program": "dft", "known_error": "In our tests on 74 crystals, none a known magnet or with a U, 83 quadrupole couplings lay typically 10% from the measured ones, but small ones can be far off, and in four salts with nearly degenerate d orbitals Fe's Mössbauer splittings were mostly 1.6 to 3 times too large."}, "notes": ["The gradients are for atoms at rest. Vzz is the tensor's principal value of largest size. A coupling is the size of eQVzz/h, for the isotope's tabulated quadrupole moment Q (Stone, IAEA, INDC(NDS)-0833, 2021). A site's number counts its element's sites in the structure's order.", "The gradients are those of the magnetic state, whose order, uneven filling of the orbitals or slight distortion can give a site a gradient or an asymmetry that the structure's symmetry forbids. Where it makes a site's atoms differ, the largest is given. An NQR line leaves out the hyperfine field of that order, which would split it."], "caution": "Some of these results are doubtful; see the notes after them.", "values": {"sites": {"K": {"Vzz_1e21_V_per_m2": -2.83, "asymmetry": 0.0, "Vzz_axis": "along c (towards a neighbouring S)", "isotope": "39K", "quadrupole_coupling_size_MHz": 4.13, "highest_NQR_line_MHz": 2.07}, "Mo": {"Vzz_1e21_V_per_m2": -2.19, "asymmetry": 0.5, "isotope": "95Mo", "quadrupole_coupling_size_MHz": 1.17, "highest_NQR_line_MHz": 0.335}, "S1": {"Vzz_1e21_V_per_m2": -2.89, "asymmetry": 0.0, "isotope": "33S", "quadrupole_coupling_size_MHz": 4.84, "highest_NQR_line_MHz": 2.42}, "S2": {"Vzz_1e21_V_per_m2": -3.12, "asymmetry": 0.98, "isotope": "33S", "quadrupole_coupling_size_MHz": 5.23, "highest_NQR_line_MHz": 3.0}}}, "structure": {"cell": {"a": 9.356, "c": 11.699}, "sites": [["K", "3a", 0, 0, 0], ["Mo", "18f", 0.009, 0.1679, 0.4042], ["S", "6c", 0, 0, 0.2478], ["S", "18f", 0.0203, 0.3141, 0.5832]], "relaxed_in": "r²SCAN", "starting_structure": "a calculated one from the Materials Project"}, "ground_state": {"method": "r²SCAN", "program": "dft", "energy_above_hull_meV_per_atom": 29, "magnetic_order": "ferromagnetic", "kind_of_order_is_decided_in_this_method": false}, "notes_on_the_results": {"notes": ["At Mo, S1 and S2, a coarser mesh of k-points may change the gradient by up to a quarter, or by 0.04 × 10²¹ V/m² where it is small.", "Where the asymmetry is near 1, Vzz's sign and axis say little.", "The remaining notes are on the crystal's structure and ground state.", "The magnetic order is undecided, since a rougher run with opposed spins, which are slight within the atomic spheres, ended near or below parallel spins and wasn't followed up. DFT often gives a metal weak moments that the real one lacks, so this one's may not be real."]}, "run_times": {"this_property": ["r²SCAN single point with electric field gradients, 2 runs (15 atoms, spin-polarised): 44 s (324 k-points) and 66 s (686 k-points) on 16 vCPUs (AMD EPYC)."]}}